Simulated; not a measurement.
{"formula": "Ca2Pd6Sn", "space_group": "C2/m", "property": "plasma frequency and Fermi velocity", "method": {"name": "r²SCAN", "program": "The DFT code and BoltzTraP2 26.3.1", "known_error": "In our tests on 28 metals, its plasma frequencies missed the measured ones by 13% in the median and were mostly too high, most of all in the magnets Fe and FeSn, at 1.7 and 2.6 times the measured."}, "notes": ["BoltzTraP2 interpolated the bands from 352 irreducible k-points. The sums over the Fermi surface are at 300 K, without spin–orbit coupling. The plasma frequency is Drude's, unscreened. All electrons are taken to have one mean free path λ, which isn't calculated. Correlations that make electrons heavier are left out."], "values": {"plasma_frequency_eV": 3.47, "rms_fermi_velocity_1e5_m_per_s": 5.58, "resistivity_times_mean_free_path_1e-16_ohm_m2": 23.7, "lowest_plasma_frequency_eV": 3.21, "highest_plasma_frequency_eV": 3.89, "resistivity_times_mean_free_path_along_best_axis_1e-16_ohm_m2": 19.1, "resistivity_times_mean_free_path_along_worst_axis_1e-16_ohm_m2": 27.1}, "structure": {"cell": {"a": 9.824, "b": 5.687, "c": 6.342, "beta": 104.24}, "sites": [["Ca", "4i", 0.358, 0, 0.1623], ["Pd", "4i", 0.1182, 0, 0.6782], ["Pd", "8j", 0.1382, 0.2613, 0.322], ["Sn", "2a", 0, 0, 0]], "relaxed_in": "r²SCAN", "starting_structure": "a calculated one from the Alexandria database"}, "ground_state": {"method": "r²SCAN", "program": "dft", "energy_above_hull_meV_per_atom": 38, "magnetic_order": "none"}, "notes_on_the_results": {"notes": ["The plasma frequency is 3.89 eV at 12° from the normal to the bc plane, 3.27 along b and 3.21 at 12° from c, with a root mean square of 3.47. On their own k-mesh, these sums have 0.28 states per eV and atom at the Fermi level.", "The resistivity times λ is 19.1 × 10⁻¹⁶ Ω m² at 12° from the normal to the bc plane, 26.9 along b and 27.1 at 12° from c, with a harmonic mean of 23.7."]}, "run_times": {"this_property": ["r²SCAN single point with band energies, 3 runs (9 atoms, 288 k-points): from 11 s (bands at 129 k-points) to 21 s (bands at 320 k-points) on 16 vCPUs (AMD EPYC), summing to 52 s.", "BoltzTraP2, band interpolation and Boltzmann transport, 2 runs (9 atoms, 6 bands): 7 s (352 irreducible k-points) and 8 s (129 irreducible k-points) on 4 vCPUs (AMD EPYC).", "Together these used 15 vCPU-minutes."]}}